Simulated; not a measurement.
{"formula": "Ga2Se3", "space_group": "I4_1md", "property": "Bader charges", "method": {"name": "r²SCAN+rVV10, with Bader's analysis of the density", "program": "our DFT code", "known_error": "In our tests on over 100 crystals, our DFT code's and VASP's mean charges of an element differed by 0.01 e in the median, and by about 0.3 e at most, in perchlorates, where our DFT code's match a calculation with all the electrons."}, "notes": ["A Bader charge is not an oxidation state: in a salt it's usually smaller, and in an alloy it also counts how the atoms share the space.", "Our own script averages the atoms' charges, and gives any maximum of the density on a bond between two like atoms of a non-metal or metalloid to those atoms.", "The remaining notes are on the crystal's structure and ground state.", "The gap in r²SCAN+rVV10 is typically 20 to 30% too narrow, by our tests."], "caution": "The crystal's structure or ground state is in some doubt; see the notes after the results.", "structure": {"cell": {"a": 7.072, "c": 10.95}, "sites": [["Ga", "8b", 0, 0.2328, 0], ["Se", "4a", 0, 0, 0.6212], ["Se", "8b", 0, 0.2454, 0.22]], "relaxed_in": "r²SCAN+rVV10", "starting_structure": "a calculated one from the Open Quantum Materials Database"}, "values": {"mean_charges_e": {"Ga": 1.06, "Se": -0.71}, "mean_basin_volumes_Å3": {"Ga": 14.6, "Se": 35.9}}, "ground_state": {"method": "r²SCAN+rVV10", "program": "our DFT code", "energy_above_hull_meV_per_atom": 27, "magnetic_order": "none"}, "notes_on_the_results": {"notes": ["The remaining notes are on the crystal's structure and ground state.", "The crystal lies 27 meV per atom above another structure of this formula, a measured one (COD 2020137) in space group Cc."]}, "run_times": {"this_property": ["Our DFT code, r²SCAN+rVV10 single point with Bader charges (10 atoms, 144 k-points): 33 s on 4 vCPUs (AMD EPYC)."]}}